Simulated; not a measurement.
{"formula": "Rh2SeSBr2", "space_group": "Cm", "property": "band gap", "method": {"name": "HSE06, without phonons or spin–orbit coupling, but for the values that name the coupling", "program": "dft", "known_error": "In our tests on 13 compounds of Ru, Rh or Os without moments, to which it gave under 2.3 eV, HSE06's gap was always wider than the measured one, by 0.35 eV on average."}, "notes": ["HSE06's band edges were sought on its k-mesh, at points where the ground state's bands lie at or near their edges, and where its own levels pointed to a narrower gap. So a place that symmetry doesn't fix is usually taken from those bands, and is only rough.", "Coordinates of k are in the reciprocal axes of the conventional cell."], "structure": {"cell": {"a": 13.185, "b": 3.501, "c": 6.441, "beta": 117.88}, "sites": [["Rh", "2a", 0, 0, 0], ["Rh", "2a", 0.4958, 0, 0.4671], ["Se", "2a", 0.6101, 0, 0.2648], ["S", "2a", 0.901, 0, 0.2152], ["Br", "2a", 0.1234, 0, 0.7836], ["Br", "2a", 0.3686, 0, 0.682]], "relaxed_in": "r²SCAN+rVV10", "starting_structure": "a calculated one from the Open Quantum Materials Database"}, "values": {"band_gap_eV": 1.78, "gap_type": "indirect", "valence_top_at": "near k = (1.02, 0, −0.38)", "conduction_bottom_at": "zone-boundary point k = (1, 0, −0.5)", "least_direct_gap_eV": 1.83, "least_direct_gap_at": "zone-boundary point k = (1, 0, −0.5)", "band_gap_with_spin_orbit_eV": 1.76}, "ground_state": {"method": "r²SCAN+rVV10", "program": "dft", "energy_above_hull_meV_per_atom": 18, "band_gap_eV": 0.89, "magnetic_order": "none"}, "notes_on_the_results": {"notes": ["At their nearest, the two edges' k-points lie 0.13 Å⁻¹ apart.", "The gap with spin–orbit coupling is HSE06's, less the 0.02 eV that the coupling takes from the gap in r²SCAN on this structure."]}, "run_times": {"this_property": ["HSE06 single point with band energies (6 atoms, 135 k-points, bands at 9 k-points): 26 s on 16 vCPUs (Intel Xeon).", "r²SCAN single point, 2 runs (6 atoms): 14 s (64 k-points) and 42 s (288 k-points) on 4 vCPUs (Intel Xeon).", "r²SCAN single point with band energies (6 atoms, 200 k-points, bands at 284 k-points): 11 s on 16 vCPUs (Intel Xeon).", "r²SCAN single point with band energies (6 atoms, 200 k-points, bands at 25 k-points): 18 s on 4 vCPUs (Intel Xeon).", "r²SCAN+SOC single point with band energies (6 atoms, 120 k-points, with a search for the band edges over many further k-points): 24 s on 16 vCPUs (Intel Xeon).", "Together these used 21 vCPU-minutes.", "Of these, the runs added for a study of the band edges with spin–orbit coupling (methods run: r²SCAN, r²SCAN+SOC) used 14 vCPU-minutes.", "A calculation may also rest on runs that weren't added for it."]}}